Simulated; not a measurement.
{"formula": "La2AgGa", "space_group": "P4/mmm", "property": "magnetic ground state among collinear orders", "method": {"name": "r²SCAN", "program": "dft", "known_error": "On metals with no moment on V to Ni or in an f shell in our tests, it told rightly whether a magnet has a net moment or is an antiferromagnet in 4 of 7, gave moments to 7 of 18 that have no magnetic order, and made weak magnets' moments several times too large. Its competing phases and elements may have used any of our builds. Put on one zero, their energies agreed within 0.13 meV per atom in nine of ten, but about one magnetic run in fifty ended in another state."}, "notes": ["The moments are spins alone, and a site's is that within a sphere whose radius is about 0.4 of its atom's shortest bond.", "The polarisation is averaged over about 0.1 eV."], "caution": "Some of these results are doubtful; see the notes after them.", "structure": {"cell": {"a": 5.401, "c": 3.768}, "sites": [["La", "2e", 0, 0.5, 0.5], ["Ag", "1a", 0, 0, 0], ["Ga", "1c", 0.5, 0.5, 0]], "relaxed_in": "r²SCAN", "starting_structure": "a calculated one from the Alexandria database"}, "values": {"magnetic_order": "ferromagnetic", "kind_of_order_is_decided_in_this_method": false, "net_moment_μB_per_formula_unit": 0.49, "magnetisation_T": 0.052, "site_moments_μB": {"La": 0.11}, "spin_polarisation_at_fermi_level_percent": 26, "list_of_orders": [{"order": "parallel spins", "energy_meV_per_magnetic_atom": 0}, {"order": "no moments", "energy_meV_per_magnetic_atom": 5.1}]}, "ground_state": {"method": "r²SCAN", "program": "dft", "energy_above_hull_meV_per_atom": 50}, "notes_on_the_results": {"notes": ["By their coarse meshes of k-points, the list's energies can be several meV off.", "Another structure of this formula, one from the Materials Project in space group Fm-3m, lies 25 meV per atom below the crystal.", "The magnetic order is undecided, since a rougher run with opposed spins, which are slight within the atomic spheres, ended near or below parallel spins and wasn't followed up. The values are for the lowest of the other states. DFT often gives a metal weak moments that the real one lacks, so this one's may not be real.", "No state is clearly lower than this one, of those found from seven collinear starts. The list's distances and energies, per La, are from rougher runs with fewer k-points, on the structure relaxed from parallel spins. With the two compared states relaxed and with the full k-points, the best other state lies 4.4 meV per La higher. One rougher run, whose opposed spins are slight within the atomic spheres, ended 3.1 meV per La above parallel spins, and isn't counted among the other states. So parallel spins may lead by less or not at all."]}}